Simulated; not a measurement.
{"formula": "HfFeIrAl", "space_group": "F-43m", "property": "large polarons", "method": {"name": "r²SCAN, by Fröhlich's model and Feynman's solution of it, from the band masses, the Born charges and the vibrations at Γ", "program": "dft", "known_error": "In our tests on six simple semiconductors and halides, the electrons' coupling lay within 20% of the value that follows from measurements in five (listed by Devreese, arXiv:cond-mat/0004497) and was half of it in CuCl (whose measured phonon we took from memory), and holes, edges of d or f bands and compounds of Pb, Bi or Po weren't tested."}, "notes": ["Spin–orbit coupling is left out. Where an edge is made of the levels of Hf or Ir, other than s levels, it can change that carrier's mass severalfold, and the other values change with the mass.", "Masses are in electron masses, at the polar phonons' energy from each band edge, and α is the Fröhlich coupling. The model leaves out short-range forces, which can trap a carrier whatever its α.", "The remaining notes are on the crystal's structure and ground state.", "r²SCAN puts the magnetic metals Cr, Fe and Co too low in energy beside many of their compounds, so one that has been made can seem unstable, most of all where that element is among its competing phases.", "In an intermetallic compound, boride, carbide or silicide of a transition metal, the gap in r²SCAN can be too wide as well as too narrow."], "caution": "Some of these results are doubtful; see the notes after them.", "structure": {"cell": {"a": 6.146}, "sites": [["Hf", "4a", 0, 0, 0], ["Fe", "4c", 0.25, 0.25, 0.25], ["Ir", "4d", 0.75, 0.75, 0.75], ["Al", "4b", 0.5, 0.5, 0.5]], "relaxed_in": "r²SCAN", "starting_structure": "a calculated one from the Open Quantum Materials Database"}, "values": {"electron_frohlich_coupling": 0.179, "electron_polaron_binding_meV": 6.0, "electron_polaron_mass_m_e": 0.59, "hole_frohlich_coupling": 0.124, "hole_polaron_binding_meV": 4.2, "hole_polaron_mass_m_e": 0.33, "mean_longitudinal_polar_phonon_meV": 33}, "ground_state": {"method": "r²SCAN", "program": "dft", "energy_above_hull_meV_per_atom": 50, "magnetic_order": "none"}, "notes_on_the_results": {"notes": ["ε∞ is 28.81 and ε₀ is 41.3, and 1/ε∞ − 1/ε₀, as a mean over directions, is 0.0105. The longitudinal polar modes that screen most lie between 25 and 40 meV.", "Electrons, at X: the conductivity mass is 0.56, and α uses ⟨√m⟩² = 0.71. Summed over the polar modes, α is 0.18, and with a mean phonon of 33 meV the length √(ħ/2mω) is 12.7 Å. The polaron is bound by 6.0 meV, and its mass is 0.59. With the band's anisotropy, the coupling adds to the polaron's mass, to first order, as α = 0.26 would in a round band. By direction and band, the masses run from about 0.29 to 46 or more, so one mass stands for them only roughly. Many carriers would lie further from the edge than the band was followed, so the conductivity mass and the polaron's mass are rough. At 1.02 Å⁻¹ from this edge the band is still within 0.05 eV of it, so these carriers' values are rough.", "Holes, at Γ: the conductivity mass is 0.32, and α uses ⟨√m⟩² = 0.34, over 3 bands. Summed over the polar modes, α is 0.12, and with a mean phonon of 33 meV the length √(ħ/2mω) is 18.3 Å. The polaron is bound by 4.2 meV, and its mass is 0.33. By direction and band, the masses run from about 0.12 to 0.69 or more, so one mass stands for them only roughly.", "Each band within 0.12 eV of an edge is calculated out to 0.4 Å⁻¹ from it, and interpolated smoothly between the calculated directions. The conductivity mass is from the carriers' mean squared speed in those bands, by Boltzmann's weights. Their kT is set to two fifths of the phonons' energy, so that a parabolic band's current would be carried at that energy.", "For the coupling and the range of masses, a band is taken as a parabola in each direction, which understates α and the polaron's mass where it flattens further out. Where it doesn't reach the phonons' energy, the parabola is fitted where it comes nearest to that, and is rough. In the coupling, a split-off band counts by its Boltzmann factor at 300 K, or is left out if it's over 0.04 eV away and flat in some direction. A polaron's mass is the conductivity mass times the factor that Feynman's whole solution gives for the ellipsoid that best fits its band.", "With so narrow a calculated gap, ε∞ and a light band's mass can be far off, and the polarons' values with them."]}, "run_times": {"this_property": ["r²SCAN DFPT Γ-point phonons, permittivity and Born charges with their ground state (4 atoms, 9×9×9 k-mesh, 19×19×19 k-mesh for the density and further k-points of its own for the field's response): 2.3 min on 4 vCPUs (AMD EPYC).", "r²SCAN single point with band energies, 2 runs (4 atoms, 7×7×7 k-mesh): 5 s (bands at 56 k-points) and 6 s (bands at 49 k-points) on 4 vCPUs (AMD EPYC).", "r²SCAN single point with band energies (4 atoms, 7×7×7 k-mesh, bands at 169 k-points): 8 s on 4 vCPUs (Intel Xeon).", "Together these used 10 vCPU-minutes."]}}